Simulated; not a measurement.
{"formula": "WCoP2", "space_group": "P6_3/mmc", "property": "thermal expansion", "method": {"name": "the quasi-harmonic approximation to first order (Grüneisen's relation), by finite displacements in r²SCAN", "program": "The DFT code for the forces and stresses, with our own scripts for the phonons and their sums", "known_error": "In our test of r²SCAN on 24 metals, mostly elements, the mean coefficient near 300 K was typically 10% from the measured one, and nine in ten were within 27%, while along an axis r²SCAN and PBEsol differed by up to 7 × 10⁻⁶/K in seven metals, and by 17 in a layered one."}, "notes": ["The phonons are frozen waves at 4 special wavevectors, in supercells of up to 32 atoms, with the crystal pulled and pushed by up to 0.8%.", "The modes and the stiffness are kept as at 0 K, so above 300 K a real crystal's coefficient usually rises further than these do.", "The full quasi-harmonic approximation, which lets the crystal soften as it swells and here, as a simplification, takes each frequency as a straight line in the strain, is no surer than the first order.", "In our test, a finer set of wavevectors typically moved the Grüneisen parameter of a group of modes by under 0.1, but by up to 0.4, and its mean frequency by up to 6%.", "The listed modes are at the volume of 0 K, and their Grüneisen parameters are for pressure from all sides. A single mode's is less sure than a group's, above all at a low frequency.", "In a metal the axes are much less sure than their mean.", "Left out are defects, melting and other changes of phase, and any anharmonicity beyond the modes' shift with strain.", "A mean coefficient is over the directions, and at one temperature unless a range is named. The bulk moduli are Reuss's bound. Those at 0 and 300 K are the static lattice's at those temperatures' volumes, so they have only the softening that comes from swelling. The modes are grouped by frequency, and their Grüneisen parameters are weighted by heat capacity. Those, the thermal pressures and any compliances are at the volume of 0 K with zero-point motion, and the mean coefficient is the thermal pressure over three times the modulus there.", "Wavevectors q are in the reciprocal axes of the conventional cell.", "The values leave out spin–orbit coupling."], "structure": {"cell": {"a": 3.29, "c": 11.154}, "sites": [["W", "2b", 0, 0, 0.25], ["Co", "2a", 0, 0, 0], ["P", "4f", "1/3", "2/3", 0.1086]], "relaxed_in": "r²SCAN", "starting_structure": "a calculated one from the Open Quantum Materials Database"}, "values": {"mean_linear_expansion_at_300_K_1e-6_per_K": 6.5, "expansion_by_axis_at_300_K_1e-6_per_K": {"a": 5.3, "b": 5.3, "c": 9.1}, "thermal_pressure_by_axis_at_300_K_MPa_per_K": {"a": 4.0, "b": 4.0, "c": 5.4}, "compliances_at_0_K_per_TPa": {"S11 + S12": 2.49, "S13": -0.86, "S33": 2.95}, "mean_linear_expansion_by_temperature_1e-6_per_K": {"100 K": 2.7, "200 K": 5.5, "300 K": 6.5, "400 K": 7.0, "500 K": 7.3, "700 K": 7.5, "1000 K": 7.7, "1300 K": 7.8}, "mean_linear_expansion_from_300_to_1000_K_1e-6_per_K": 7.4, "fully_quasi_harmonic_expansion_at_300_K_1e-6_per_K": 6.7, "electrons_part_of_expansion_1e-6_per_K": 0.1, "mean_gruneisen_parameter_at_300_K": 1.58, "mean_frequency_by_half_of_the_modes_cm-1": {"lower": 159, "upper": 366}, "gruneisen_parameter_by_half_of_the_modes": {"lower": 1.4, "upper": 1.8}, "part_of_mean_expansion_by_half_of_the_modes_1e-6_per_K": {"lower": 3.1, "upper": 3.3}, "thermal_pressure_at_300_K_MPa_per_K": 4.4, "zero_point_swelling_percent_of_volume": 0.45, "volume_at_300_K_Å3_per_atom": 13.17, "density_at_300_K_g_per_cm3": 9.6, "static_bulk_modulus_GPa": 227, "bulk_modulus_at_0_K_GPa": 223, "bulk_modulus_at_300_K_GPa": 220, "heat_capacity_at_constant_pressure_at_300_K_J_per_K_mol_atoms": 22.0, "specific_heat_at_300_K_J_per_g_K": 0.289, "electrons_part_of_heat_capacity_J_per_K_mol_atoms": 0.3, "calculated_wavevectors": [{"at": "A", "percent_of_zone": 6.2, "modes_as_cm-1_and_gruneisen_parameter": [[62, 1.7], [62, 1.7], [62, 1.7], [62, 1.7], [92, 1.6], [92, 1.6], [162, 2.2], [162, 2.2], [162, 2.2], [162, 2.2], [246, 2.08], [246, 2.08], [334, 2.04], [334, 2.04], [336, 1.91], [336, 1.91], [336, 1.91], [336, 1.91], [377, 1.55], [377, 1.55], [377, 1.55], [377, 1.55], [382, 1.69], [382, 1.69]]}, {"at": "q = (1/4, 0, 1/2)", "percent_of_zone": 37.5, "modes_as_cm-1_and_gruneisen_parameter": [[103, 0.9], [103, 0.9], [106, 1.1], [106, 1.1], [128, 1.4], [128, 1.4], [172, 1.97], [172, 1.97], [184, 1.86], [184, 1.86], [236, 2.03], [236, 2.03], [323, 2.12], [323, 2.12], [346, 1.88], [346, 1.88], [356, 2.01], [356, 2.01], [369, 1.62], [369, 1.62], [378, 1.6], [378, 1.6], [405, 1.48], [405, 1.48]]}, {"at": "L", "percent_of_zone": 18.8, "modes_as_cm-1_and_gruneisen_parameter": [[100, 0.0], [100, 0.0], [119, 0.5], [119, 0.5], [156, 1.4], [156, 1.4], [175, 1.73], [175, 1.73], [185, 1.53], [185, 1.53], [225, 1.77], [225, 1.77], [321, 2.34], [321, 2.34], [352, 1.94], [352, 1.94], [361, 1.59], [361, 1.59], [366, 1.94], [366, 1.94], [398, 1.68], [398, 1.68], [428, 1.41], [428, 1.41]]}, {"at": "q = (1/4, 1/4, 1/2)", "percent_of_zone": 37.5, "modes_as_cm-1_and_gruneisen_parameter": [[120, 1.0], [120, 1.0], [136, 0.4], [136, 0.4], [154, 1.5], [154, 1.5], [180, 1.56], [180, 1.56], [184, 1.69], [184, 1.69], [226, 1.65], [226, 1.65], [322, 2.24], [322, 2.24], [349, 2.05], [349, 2.05], [367, 1.76], [367, 1.76], [371, 1.66], [371, 1.66], [387, 1.74], [387, 1.74], [416, 1.41], [416, 1.41]]}]}, "ground_state": {"method": "r²SCAN", "program": "dft", "energy_above_hull_meV_per_atom": 0, "magnetic_order": "none"}, "notes_on_the_results": {"notes": ["The wavevectors were chosen by the learned potentials PET-OMAD and PET-MAD, which give 6.2 and 7.0 × 10⁻⁶/K for the mean coefficient at 300 K, on structures that the potentials relaxed and DFT didn't. In our tests such a set typically missed a denser one's mean coefficient by 1%, and one time in ten by 4%, and an axis by three times as much.", "No mode at these wavevectors has a negative Grüneisen parameter.", "In DFT the crystal has no imaginary mode at the wavevectors that were calculated for these numbers, near the volume that zero-point motion gives it. The electrons are smeared by 0.25 eV, which can hide an instability that comes from states near the Fermi level. The crystal is stable throughout the zone in the learned potentials PET-OMAD, PET-MAD and PET-OMat, on structures that the potentials relaxed and DFT didn't.", "A separate calculation of its harmonic spectrum, by frozen waves, found no imaginary mode at its own wavevectors."]}, "run_times": {"this_property": ["The learned potential PET-OMAD, relaxation, and quasi-harmonic phonons in supercells (8-atom unit cell): 2.0 min on 4 vCPUs (AMD EPYC).", "The learned potential PET-MAD, relaxation, and quasi-harmonic phonons in supercells (8-atom unit cell): 3.6 min on 4 vCPUs (AMD EPYC).", "The learned potential PET-OMat, relaxation, and quasi-harmonic phonons in supercells (8-atom unit cell): 2.1 min on 4 vCPUs (AMD EPYC).", "r²SCAN single point, 12 runs (8 atoms, 1,125 k-points): 13 to 18 s each on 4 vCPUs (AMD EPYC), summing to 3.1 min.", "r²SCAN single point, 52 runs: from 14 s (16 atoms, 140 k-points) to 85 s (32 atoms, 84 k-points) on 16 vCPUs, summing to 25 min.", "Together these used 7.3 vCPU-hours."]}}